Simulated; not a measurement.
{"formula": "Pm2(CN2)S2", "space_group": "C2/m", "property": "orbital make-up of the electronic states", "method": {"name": "r²SCAN, with Löwdin's projections of the states", "program": "our DFT code", "known_error": "In our tests on 61 crystals, our DFT code and VASP agreed within 0.05 eV on a centre and 1 point on a share nine times in ten, but another choice of orbitals often changes a share by 10 to 60% of itself, and typically moves a centre by 0.1 eV, or by 0.3 for an early metal's d and 0.7 for a metal's p."}, "notes": ["Our DFT code projects the states on free atoms' orbitals, made orthogonal by Löwdin's method, and our own script averages over energy, so counts and shares are approximate.", "A shell's centre is the mean energy of the middle 80% of its filled states, over all its element's atoms, and its marks are the means around their 10% and 90% points. Its count includes its share of the bonds, so a formally empty shell has one too.", "What a shell has below the lowest energy that is counted, as in the 2s bands of N, O and F, is left out, so its count can be short.", "Energies are from the valence-band top, and states are counted down to −12 eV. A shell may have gaps between its marks, so its centre is a mean and needn't be a level. Weight in a distant band can pull a mark far out, and the centre too.", "The shares of the highest filled and the lowest empty state are means over any states that are degenerate with them. Those within 0.3 eV can differ, since a flatter band nearby can outweigh that state.", "The rest of the states lies in shells that aren't named, such as most elements' outer s, or in no orbital, as between the atoms. Most metals' empty p shells aren't projected on, so their neighbours' counts and shares take in part of that weight.", "The d shell of Pm is wide enough to take in part of the neighbours' states, so its weight in the filled states can be too high.", "The remaining notes are on the crystal's structure and ground state.", "Pm is calculated as trivalent, with its 4f electrons held in the core, so their moment and levels are left out. Its PAW file is pslibrary's, regenerated with an added f projector that was set by agreement with VASP.", "The gap in r²SCAN is usually too narrow, but the 4f levels that are left out, above all Pr's and Tb's, can really lie inside a wide gap, and make the real one narrower still."], "structure": {"cell": {"a": 9.243, "b": 4.136, "c": 6.955, "beta": 98.53}, "sites": [["Pm", "4i", 0.3184, 0, 0.2531], ["C", "2a", 0, 0, 0], ["N", "4i", 0.1202, 0, 0.9451], ["S", "4i", 0.3724, 0, 0.661]], "relaxed_in": "r²SCAN", "starting_structure": "a calculated one from the Alexandria database"}, "values": {"filled_shells": {"Pm 5d": {"electrons_per_atom": 1.6, "centre_eV": -2.74, "lower_mark_eV": -9.1, "upper_mark_eV": -0.6}, "C 2p": {"electrons_per_atom": 1.9, "centre_eV": -5.27, "lower_mark_eV": -5.5, "upper_mark_eV": -4.6}, "N 2p": {"electrons_per_atom": 3.9, "centre_eV": -3.59, "lower_mark_eV": -6.0, "upper_mark_eV": -1.0}, "S 3p": {"electrons_per_atom": 4.8, "centre_eV": -1.16, "lower_mark_eV": -2.2, "upper_mark_eV": -0.3}}, "shares_within_0.3_eV_of_the_valence_band_top_percent": {"S 3p": 81, "N 2p": 10, "Pm 5d": 5, "the rest": 3}, "shares_within_0.3_eV_of_the_conduction_band_bottom_percent": {"Pm 5d": 81, "C 2p": 6, "S 3p": 4, "N 2p": 2, "the rest": 7}, "shares_of_the_highest_filled_state_percent": {"S 3p": 85, "N 2p": 9, "Pm 5d": 4, "the rest": 2}, "shares_of_the_lowest_empty_state_percent": {"Pm 5d": 82, "C 2p": 9, "S 3p": 3, "N 2p": 2, "the rest": 5}}, "ground_state": {"method": "r²SCAN", "program": "our DFT code", "energy_above_hull_meV_per_atom": 0, "magnetic_order_without_4f_moments": "none"}, "run_times": {"this_property": ["Our DFT code, r²SCAN single point with density of states (7 atoms, 196 k-points, 1,800-point k-mesh for the density of states): 16 s on 16 vCPUs (Intel Xeon)."]}}